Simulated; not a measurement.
{"formula": "HoOsB4", "space_group": "Pbam", "property": "orbital make-up of the electronic states", "method": {"name": "r²SCAN, with Löwdin's projections of the states", "program": "our DFT code", "known_error": "In our tests on 61 crystals, our DFT code and VASP agreed within 0.05 eV on a centre and 1 point on a share nine times in ten, but another choice of orbitals often changes a share by 10 to 60% of itself, and typically moves a centre by 0.1 eV, or by 0.3 for an early metal's d and 0.7 for a metal's p."}, "notes": ["Our DFT code projects the states on free atoms' orbitals, made orthogonal by Löwdin's method, and our own script averages over energy, so counts and shares are approximate.", "A shell's centre is the mean energy of the middle 80% of its filled states, over all its element's atoms, and its marks are the means around their 10% and 90% points. Its count includes its share of the bonds, so a formally empty shell has one too.", "Energies are from the Fermi level, and states are counted down to −12 eV, or −17 for Ho 5d and B 2p. A shell may have gaps between its marks, so its centre is a mean and needn't be a level. Weight in a distant band can pull a mark far out, and the centre too.", "Densities of states are of both spins, and are converged to about 5%, except beside narrow peaks and in dips. Those at the Fermi level are averaged over about 0.1 eV, so beside a steep edge they take in its tail.", "The rest of the states lies in shells that aren't named, such as most elements' outer s, or in no orbital, as between the atoms. Most metals' empty p shells aren't projected on, so their neighbours' counts and shares take in part of that weight.", "The d shell of Ho is wide enough to take in part of the neighbours' states, so its weight in the filled states and at the Fermi level can be too high.", "These states are calculated without spin–orbit coupling, which would split Os 5d.", "The remaining notes are on the crystal's structure and ground state.", "Ho is calculated as trivalent, with its 4f electrons held in the core, so their moment and levels are left out. Its PAW file is pslibrary's, regenerated with an added f projector that was set by agreement with VASP.", "The ground state's values with spin–orbit coupling are our DFT code's without it, plus the changes that VASP finds in r²SCAN, since our DFT code can't add it with our PAW files that hold 4f electrons in the core."], "structure": {"cell": {"a": 5.937, "b": 11.486, "c": 3.554}, "sites": [["Ho", "4g", 0.1283, 0.1501, 0], ["Os", "4g", 0.1412, 0.4064, 0], ["B", "4h", 0.0247, 0.6914, 0.5], ["B", "4h", 0.1125, 0.5468, 0.5], ["B", "4h", 0.1363, 0.9701, 0.5], ["B", "4h", 0.2105, 0.8143, 0.5]], "relaxed_in": "r²SCAN", "starting_structure": "a calculated one from the Materials Project"}, "values": {"filled_shells": {"Ho 5d": {"electrons_per_atom": 2.1, "centre_eV": -4.63, "lower_mark_eV": -10.3, "upper_mark_eV": -1.5}, "Os 5d": {"electrons_per_atom": 6.7, "centre_eV": -3.77, "lower_mark_eV": -7.6, "upper_mark_eV": -1.0}, "B 2p": {"electrons_per_atom": 2.5, "centre_eV": -5.25, "lower_mark_eV": -10.2, "upper_mark_eV": -2.1}}, "states_at_the_fermi_level_per_eV_per_atom": 0.13, "mean_states_per_eV_per_atom_in_ranges_from_the_fermi_level": {"−1.5 to 0 eV": 0.2, "−0.3 to 0 eV": 0.11, "0 to 0.3 eV": 0.19, "0 to 1.5 eV": 0.21}, "shares_at_the_fermi_level_percent": {"Os 5d": 44, "B 2p": 36, "Ho 5d": 17, "the rest": 4}, "states_at_the_fermi_level_per_eV_per_atom_of_its_element": {"Ho 5d": 0.14, "Os 5d": 0.35, "B 2p": 0.072}}, "ground_state": {"method": "r²SCAN", "program": "our DFT code", "energy_above_hull_meV_per_atom": 0, "magnetic_order_without_4f_moments": "none"}, "notes_on_the_results": {"notes": ["Within 1.5 eV of the Fermi level the density of states, per eV and atom and averaged over about 0.1 eV, is highest (0.36) at −0.85 eV. It stays above half of that from −1.23 to −0.48 eV. Within 1.5 eV of the Fermi level it is lowest (0.10) at −0.20 eV."]}, "run_times": {"this_property": ["Our DFT code, r²SCAN single point with density of states (24 atoms, 180 k-points, 1,254-point k-mesh for the density of states): 50 s on 16 vCPUs (AMD EPYC)."]}}